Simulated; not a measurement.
{"formula": "Y2Rh2Zn", "space_group": "Immm", "property": "relaxed structure and formation energy", "method": {"name": "r²SCAN", "program": "dft", "known_error": "On alloys and other crystals with few anions or none in our tests, it missed measured formation enthalpies by 0.05 eV per atom and volumes by 1.5% on average. Its competing phases and elements may have used one too. Put on one zero, their energies agreed within 0.13 meV per atom in nine of ten, but about one magnetic run in fifty ended in another state."}, "notes": ["A learned potential took the relaxation's first steps, and DFT finished it. No distortion of lower symmetry was looked for, except any that an order of spins or orbitals brings, so the crystal may be unstable against one.", "The hull is built from a list of measured and predicted phases of these elements, in the same method. Most of those were relaxed by a learned potential and then loosely by DFT, which in a few left the potential's cell as it was.", "In our tests the cohesive energies of 22 transition metals missed by 0.4 eV per atom on average, and a compound carries its elements' errors in proportion.", "The states at the Fermi level are averaged over about 0.1 eV.", "Our list of phases has no other structure of this formula, so none was compared."], "values": {"formation_energy_eV_per_atom": -0.816, "energy_above_hull_meV_per_atom": 0, "cohesive_energy_eV_per_atom": 4.93, "band_gap_eV": 0.0, "states_at_fermi_level_per_eV_per_atom": 0.49, "unenhanced_sommerfeld_coefficient_mJ_per_K2_per_mol_of_atoms": 1.16, "density_g_per_cm3": 7.54, "volume_Å3_per_atom": 19.79, "magnetic_order": "none", "dimensions_of_bonding": 3, "is_polar": false, "nearest_neighbours_Å": {"Rh–Zn": 2.57, "Y–Rh": 2.89}, "neighbours": {"Y": "6 Rh (2 at 2.89 and 4 at 2.99 Å), 4 Zn (2 at 3.19 and 2 at 3.37 Å) and 5 Y (1 at 3.32 and 4 at 3.66 Å)", "Rh": "2 Zn at 2.57 Å, 2 Rh at 2.79 and 3.08 Å and 6 Y (2 at 2.89 and 4 at 2.99 Å)", "Zn": "4 Rh at 2.57 Å and 8 Y (4 at 3.19 and 4 at 3.37 Å) [distorted icosahedron]"}, "lowest_mixture_of_other_formulas": [{"formula": "YRhZn", "space_group": "Pnma", "share_of_atoms": 0.6, "formation_energy_eV_per_atom": -0.753, "structure_is_from": "the Materials Project"}, {"formula": "YRh", "space_group": "Pm-3m", "share_of_atoms": 0.4, "formation_energy_eV_per_atom": -0.874, "structure_is_from": "the Materials Project"}], "energy_above_that_mixture_meV_per_atom": -14}, "structure": {"cell": {"a": 4.106, "b": 5.864, "c": 8.218}, "sites": [["Y", "4i", 0, 0, 0.2978], ["Rh", "4g", 0, 0.2625, 0], ["Zn", "2b", 0, 0.5, 0.5]], "relaxed_in": "r²SCAN", "before_relaxation": {"source": "a calculated one from the Open Quantum Materials Database", "space_group": "Immm", "cell": {"a": 4.144, "b": 5.891, "c": 8.266}, "sites": [["Y", "4i", 0, 0, 0.2966], ["Rh", "4g", 0, 0.2654, 0], ["Zn", "2b", 0, 0.5, 0.5]]}}, "notes_on_the_results": {"notes": ["The formation energy is relative to hcp Y (ferromagnetic in r²SCAN, unlike the real metal; the moments lower it by about 40 meV per atom), fcc Rh and hcp Zn.", "The relaxed crystal is itself among the listed phases, one from OQMD.", "No lower state came from starting with parallel spins."]}, "run_times": {"relaxation_and_ground_state": ["The learned potential PET-MAD, first guess at the structure, which DFT may not use (5 atoms): 12 s on 4 vCPUs (Intel Xeon).", "r²SCAN single point, 5 runs (5 atoms): from 5 s (288 k-points, light settings) to 12 s (288 k-points, spin-polarised, light settings) on 4 vCPUs (AMD EPYC), summing to 46 s.", "r²SCAN relaxation, 2 runs (5 atoms): 8 s (576 k-points, 5 steps) and 10 s (864 k-points, 4 steps) on 16 vCPUs (AMD EPYC).", "r²SCAN single point with band energies (5 atoms, 576 k-points, bands at 331 k-points): 22 s on 4 vCPUs (AMD EPYC).", "Together these used 10 vCPU-minutes."]}}